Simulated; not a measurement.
{"formula": "Rb2TeO4", "space_group": "Ama2", "property": "refractive index and optical absorption", "method": {"name": "r²SCAN by independent particles, moved to HSE06's gap, without excitons, local fields, phonons or spin–orbit coupling", "program": "dft", "known_error": "In our tests on 54 crystals with direct gaps over 1.2 eV, it missed the refractive index measured below the gap by 3% on average, while Abbe numbers were about a quarter too high, and absorption near the edge was often only half the measured."}, "notes": ["If p, d or f levels of Te form a band edge, spin–orbit coupling mixes them, which can brighten a weak or forbidden transition, though not one that parity forbids, and can shrink the spread between polarisations.", "The remaining notes are on the crystal's structure and ground state.", "The gap in r²SCAN is typically 20 to 30% too narrow, by our tests."], "structure": {"cell": {"a": 8.476, "b": 10.936, "c": 6.692}, "sites": [["Rb", "4a", 0, 0, 0], ["Rb", "4b", 0.25, 0.1944, 0.4887], ["Te", "4b", 0.25, 0.3498, 0.0181], ["O", "4b", 0.25, 0.4236, 0.7731], ["O", "4b", 0.25, 0.4688, 0.2098], ["O", "8c", 0.0766, 0.2545, 0.0555]], "relaxed_in": "r²SCAN", "starting_structure": "a calculated one, made by putting other elements into a structure from the Materials Project or the Crystallography Open Database and relaxing it with the learned potential PET-OMat"}, "values": {"refractive_index_at_long_wavelengths": 1.61, "electronic_permittivity": 2.6, "refractive_index_at_589_nm": 1.64, "refractive_index_at_589_nm_by_polarisation": {"along a": 1.63, "along b": 1.64, "along c": 1.64}, "birefringence_at_long_wavelengths": 0.006, "birefringence_at_589_nm": 0.006, "abbe_number": 38, "onset_of_direct_absorption_at_1_per_μm_eV": 5.24, "onset_above_band_gap_eV": 0.54, "onset_of_direct_absorption_at_10_per_μm_eV": 5.49, "direct_absorption_at_589_nm_per_μm": 0, "efficiency_of_an_ideal_solar_cell_0.5_μm_thick_by_direct_absorption_percent": 0.0}, "ground_state": {"method": "r²SCAN", "program": "dft", "energy_above_hull_meV_per_atom": 15, "magnetic_order": "none"}, "notes_on_the_results": {"notes": ["Every transition is moved up by 1.20 eV, which makes the least direct gap 4.71 eV, as in HSE06. That is also its band gap, to within 0.02 eV.", "The transition across r²SCAN's least direct gap, at Γ, is forbidden or nearly so: its Kane energy 2|p|²/m is under 0.01 eV. The first transition at that point whose mean Kane energy is 1 eV or more lies 0.55 eV higher.", "Direct absorption that is under 1 per μm, but can still matter in a thick piece, begins at the least direct gap of 4.71 eV.", "Some polarisation reaches 1 per μm at 5.14 eV, and at 5.32 eV all of them do, a spread of 0.18 eV. By axis, it is first reached at 5.23 eV along a, 5.32 eV along b and 5.14 eV along c.", "Up to 12 eV, the mean ε₂, smoothed by 0.1 eV, has peaks of 4.2 at 6.4 eV, 4.1 at 9.2 eV and 2.8 at 11.7 eV.", "The onsets share the error of HSE06's gap. In our tests on crystals other than halides to which it gave 4 to 6 eV, HSE06 missed 14 measured band gaps by 0.4 eV on average, nearly always too narrow, and 28 edges of absorption by as much, either way.", "The remaining notes are on the crystal's structure and ground state.", "The crystal lies 15 meV per atom above another structure of this formula, one built by analogy with a form of Li₂TeO₄, in space group P4_122."]}, "run_times": {"this_property": ["HSE06 single point with band energies (14 atoms, 3×3×3 k-mesh, bands at 6 k-points): 19 s on 16 vCPUs (AMD EPYC).", "r²SCAN single point with independent-particle optics (14 atoms, 60 k-points, 30-point k-mesh for the optics, 117 bands, k·p interpolation between the k-points): 35 s on 4 vCPUs (AMD EPYC).", "r²SCAN single point with independent-particle optics (14 atoms, 60 k-points, 1 k-point for the optics, 31 empty bands): 17 s on 4 vCPUs (AMD EPYC).", "Together these used 8.5 vCPU-minutes."]}}